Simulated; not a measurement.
{"formula": "AgCuSe", "space_group": "Pnma", "property": "band gap", "method": {"name": "HSE06, without phonons or spin–orbit coupling, but for the values that name the coupling", "program": "dft", "known_error": "In our tests on 80 compounds of Cu or Ag, HSE06 missed the measured gap by 0.35 eV on average, and was usually too narrow."}, "notes": ["HSE06's band edges were sought on its k-mesh, at points where the ground state's bands lie at or near their edges, and where its own levels pointed to a narrower gap. So a place that symmetry doesn't fix is usually taken from those bands, and is only rough.", "Coordinates of k are in the reciprocal axes of the conventional cell."], "structure": {"cell": {"a": 7.992, "b": 4.133, "c": 6.978}, "sites": [["Ag", "4c", 0.0276, 0.25, 0.1499], ["Cu", "4c", 0.2319, 0.25, 0.8129], ["Se", "4c", 0.2146, 0.25, 0.4663]], "relaxed_in": "r²SCAN", "starting_structure": "a calculated one from the Open Quantum Materials Database"}, "values": {"band_gap_eV": 0.81, "gap_type": "indirect, but nearly direct", "valence_top_at": "near k = (0.02, 0, 0.09)", "conduction_bottom_at": "Γ", "least_direct_gap_eV": 0.83, "least_direct_gap_at": "Γ", "band_gap_with_spin_orbit_eV": 0.81}, "ground_state": {"method": "r²SCAN", "program": "dft", "energy_above_hull_meV_per_atom": 27, "band_gap_eV": 0.36, "magnetic_order": "none"}, "notes_on_the_results": {"notes": ["At their nearest, the two edges' k-points lie 0.08 Å⁻¹ apart.", "Spin–orbit coupling doesn't change the gap in r²SCAN on this structure, and so is taken not to change HSE06's.", "The remaining notes are on the crystal's structure and ground state.", "Another structure of this formula, one from Alexandria in space group C2/m, lies 19 meV per atom below the crystal."]}, "run_times": {"this_property": ["HSE06 single point with band energies (12 atoms, 72 k-points, bands at 4 k-points): 52 s on 16 vCPUs (Intel Xeon).", "HSE06 single point (12 atoms, 72 k-points): 56 s on 16 vCPUs (Intel Xeon).", "r²SCAN+SOC single point with band energies (12 atoms, 60 k-points, with a search for the band edges over many further k-points): 57 s on 16 vCPUs (Intel Xeon).", "Together these used 44 vCPU-minutes.", "Of these, the runs added for a study of the band edges with spin–orbit coupling (methods run: r²SCAN+SOC) used 15 vCPU-minutes.", "A calculation may also rest on runs that weren't added for it."]}}